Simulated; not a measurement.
{"material": "amorphous Ti₈₅La₁₀Zr₅ oxide", "nominal_atomic_percent": {"La": 3.39, "O": 66.1, "Ti": 28.81, "Zr": 1.69}, "how_its_cells_were_made": "The learned potential PET-MAD-S 1.6 cooled 6 melts of about 100 atoms (starting temperature 2900 to 3100 K) at 64 to 69 K/ps, with its pressure corrected to DFT's, to 45% of their starting temperature, and then to 300 K in a few ps. VASP, in r²SCAN+rVV10 without spin, then relaxed each glass's atoms and volume at 0 K. Springs kept the hot anions from pairing. So fast a quench leaves more disorder than a real glass has, and the composition may really crystallise or unmix.", "cells": 6, "density": {"method": "The volume that VASP's r²SCAN+rVV10 gave after the learned potential's quench.", "known_error": "It was 4% from the measured density (root mean square) in 45 oxide glasses and dense films.", "g_per_cm3": 4.37}, "thermal_conductivity": {"method": "Calculated by the harmonic theory of Allen and Feldman, in r²SCAN+rVV10 without spin, by our plane-wave PAW DFT code. That relaxed each cell's atoms again at its volume, to 0.003 eV/Å, and found its force constants by perturbation theory, at 500 eV and Γ. They were interpolated to 4×4×4 wavevectors, with the long-ranged forces of the Born charges. A mode's diffusivity sums its couplings to the others by the heat flux, and we gave that sum's delta function a Gaussian's standard deviation of 1.2 to 1.3 meV, which is four spacings of the lower half of the modes. The modes have Bose–Einstein statistics, and the structure is frozen at every temperature. Anharmonicity, the long free paths of sound waves, any electrons' heat and a film's interfaces are left out.", "known_error": "It usually reads low, and it failed its check on films. For about 55 bulk oxide glasses at room temperature, it gave a median 0.8 of the measured value, and 0.65 to 1.1 for eight in ten. About a quarter of those were measured as diffusivities, which we multiplied by our own heat capacities. For 19 oxide and nitride films the median was 0.8 too, but that range was 0.5 to 1.6, and it predicted the changes between one laboratory's films no better than assuming none. In–Zn and In–Ga–Zn oxides read 0.45 to 0.75, and no oxide of Hf or Zr could be checked. Other temperatures are nearly unchecked, and the cold values can be much lower still, as Si₃N₄'s was at 100 K.", "numerical_tests": "In tests on three to fourteen oxide cells each, other k-points, a higher cutoff or HSE06 moved the value at 300 K by under 2%. Twice the atoms moved Al₂O₃'s by 2%, and SiO₂'s by −1 ± 8%. VASP's force constants, with our own sum, agreed within 3% in two cells.", "cautions": ["Some of these results are doubtful; see the notes after them."], "at_300_k_w_per_m_k": 1.11, "its_standard_error_over_the_cells": 0.02, "by_cell_at_300_k_w_per_m_k": {"1": 1.04, "2": 1.09, "3": 1.16, "4": 1.11, "5": 1.12, "6": 1.17}, "thermal_diffusivity_at_300_k_mm2_per_s": 0.425, "by_temperature_w_per_m_k": {"100 K": 0.491, "150 K": 0.728, "200 K": 0.902, "250 K": 1.03, "300 K": 1.11, "400 K": 1.23, "500 K": 1.29, "600 K": 1.33}, "notes_on_the_results": {"cautions": ["In cell 6, some interpolated modes away from Γ are imaginary, and are left out."]}}, "minimum_thermal_conductivity": {"method": "Cahill and Pohl's formula, for comparison, with the speeds of sound from Voigt's averages of VASP's r²SCAN+rVV10 elastic constants. For those a learned potential proposed how the ions follow a strain.", "known_error": "For about 75 oxides and nitrides, the value at 300 K was a median 1.0 times the measured one, and 0.7 to 1.6 for eight in ten. Such cells' Young's moduli average about a fifth under the measured ones, so the speeds are probably a tenth low.", "longitudinal_and_transverse_speeds_km_per_s": [6.4, 3.33], "at_300_k_w_per_m_k": 1.2, "at_high_temperature_w_per_m_k": 1.4}, "thermodynamics": {"method": "Our harmonic sums over the same r²SCAN+rVV10 modes of our DFT code, at constant volume.", "known_error": "They weren't checked against measurements. They leave out anharmonicity, expansion, the glass transition and the configurational entropy.", "heat_capacity_j_per_g_k": {"100 K": 0.218, "150 K": 0.353, "200 K": 0.46, "250 K": 0.541, "300 K": 0.6, "400 K": 0.676, "500 K": 0.72, "600 K": 0.747}, "vibrational_entropy_at_300_k_j_per_k_and_mole_of_atoms": 17.7, "zero_point_energy_mev_per_atom": 72.9}, "vibrations": {"method": "Our sums over the same harmonic r²SCAN+rVV10 modes and Allen–Feldman diffusivities of our DFT code, with the cells pooled. A participation ratio is 1 where all atoms share a mode's energy equally.", "known_error": "They weren't checked against measurements. In four cells of various glasses, VASP's wavenumbers agreed within about 5 cm⁻¹ (root mean square). So small a cell describes the lowest band poorly, and overstates a localised mode's participation ratio.", "columns": ["per cent of the modes", "their mean diffusivity in mm²/s", "per cent of the conductivity at 300 K", "their mean participation ratio at Γ", "per cent of the infrared intensity at Γ, by the Born charges of every cell"], "by_wavenumber_per_cm": {"0 to 50": [1.0, 1.238, 4.0, 0.11, 0.1], "50 to 100": [4.7, 0.616, 9.1, 0.2, 1.2], "100 to 150": [7.4, 0.526, 12.1, 0.34, 2.0], "150 to 200": [8.2, 0.488, 12.1, 0.45, 4.1], "200 to 250": [8.8, 0.446, 11.4, 0.47, 6.9], "250 to 300": [8.8, 0.425, 10.3, 0.47, 9.3], "300 to 350": [8.8, 0.411, 9.5, 0.47, 9.7], "350 to 400": [7.7, 0.379, 7.2, 0.47, 10.1], "400 to 450": [7.5, 0.352, 6.1, 0.44, 10.9], "450 to 500": [7.0, 0.33, 4.9, 0.42, 10.1], "500 to 550": [6.5, 0.313, 4.0, 0.39, 10.5], "550 to 600": [5.6, 0.298, 2.9, 0.36, 7.5], "600 to 650": [4.9, 0.283, 2.2, 0.34, 6.7], "650 to 700": [2.9, 0.262, 1.1, 0.31, 4.6], "700 to 750": [2.7, 0.284, 1.0, 0.31, 1.7], "750 to 800": [2.9, 0.314, 1.0, 0.28, 1.7], "800 to 850": [2.5, 0.297, 0.7, 0.22, 1.5], "850 to 900": [1.5, 0.249, 0.3, 0.14, 1.2], "900 to 950": [0.5, 0.15, 0.1, 0.06, 0.3], "950 to 1000": [0.1, 0.046, 0.0, 0.04, 0.1]}}, "dielectric_response": {"method": "Perturbation theory in r²SCAN+rVV10 by our DFT code, on a shifted 2×2×2 mesh, with the ions' part from the harmonic modes at Γ. One soft mode can dominate that part in a cell, so these are medians over every cell.", "known_error": "These weren't themselves checked against measurements. In 356 oxide cells both constants were a median 2% above those of a method in VASP, whose static constant erred by about 25% against measured oxides. That one was 1.6 to 1.8 times too high for five of nine films with much La or Zr, and only 0.4 to 0.6 of the four highest measured constants, those of Nb₂O₅, SrTa₂O₆, LaLuO₃ and a bismuth borate.", "electronic_dielectric_constant": 5.48, "static_dielectric_constant": 33.3, "mean_born_charges_e": {"La": 4.57, "O": -2.65, "Ti": 5.21, "Zr": 5.66}}, "run_times": ["r²SCAN+rVV10 relaxation, perturbation theory with a field and Allen–Feldman sums in our DFT code, 6 runs (98 to 103 atoms): 482 to 572 s each on 16 vCPUs (AMD EPYC)."]}